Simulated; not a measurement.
{"material": "amorphous Ga₇₅Zn₂₅ oxide", "family": "amorphous oxide semiconductors", "design": {"base": "Ga", "second": "Zn", "second_percent": 25, "third": null, "third_percent": 0, "fourth": null, "fourth_percent": 0}, "nominal_atomic_percent": {"Ga": 31.58, "O": 57.89, "Zn": 10.53}, "method": "One cell of this glass, which learned potentials quenched from the melt and DFT then relaxed. One cell's values scatter about the glass's. Springs kept the hot anions from pairing. So fast a quench leaves more disorder than a real glass has, and the composition may really crystallise or unmix. VASP then calculated the cells in r²SCAN+rVV10 at one k-point, without spin. A cell counts as relaxed if no force is over 0.15 eV/Å. A learned potential proposes how the ions follow a strain or a field, and directions in which it slides are pinned. That can leave one cell's modulus a fifth too high. The moduli are Voigt's averages, an upper bound. Neighbours are counted within 1.32 times the cation's usual distance to its three nearest anions, and their means are over the cations. The mean bond length averages each kind of bond's median. The formation energy is from the elements' crystals and molecules, whose runs had their own cutoff and k-meshes, with no correction. The electrons' responses are plain r²SCAN's. The spectrum is of independent electrons on a finer mesh, with the empty bands raised by HSE06's shift. Tauc's line is fitted where α is 30,000 to 200,000 per cm, and no gap is given where it ends well below the cells' lowest transitions. The index is at 633 nm, from ε∞ in a finite field, with that spectrum's dispersion.", "check_against_measurements": {"summary": "Against measurements on dense films and bulk glasses of oxides and oxynitrides, this method's mean error, and its root-mean-square error in a change, were: density 1% low and 5% (45 cases); Young's modulus 18% low and 21% (29 cases); index 1% high and 3% (34 cases); dielectric constant κ 3% low and 37% (76 cases); Tauc gap 13% low and 23% (31 cases, and 1 with no value). Over amorphous materials of all sorts, they were 1% high and 2% for 50 bond lengths, and 1% high and 13% for 53 coordination numbers. No formation energy or thermal conductivity was compared.", "properties": {"density": {"bar": "met", "least_change_taken_as_resolved": "12%"}, "Young's modulus": {"bar": "missed, with an error in a change of 21% (23% among films), against a bar of 11% and 64% for predicting no change", "least_change_taken_as_resolved": "26%"}, "refractive index": {"bar": "missed, with an error in a change of 4.1% among films, against a bar of 3.5% and 19% for predicting no change", "least_change_taken_as_resolved": "7%"}, "dielectric constant κ": {"bar": "missed, with an error in a change of 37% (45% among films), against a bar of 15% and 90% for predicting no change", "least_change_taken_as_resolved": "57%"}, "mean bond length": {"bar": "missed, with an error in a change of 2.7% among films, against a bar of 2% and 22% for predicting no change", "least_change_taken_as_resolved": "4%"}, "mean coordination number": {"bar": "missed, with an error in a change of 13% (15% among films), against a bar of 10% and 69% for predicting no change", "least_change_taken_as_resolved": "17%"}}}, "atoms_in_the_cell": {"Ga": 32, "O": 59, "Zn": 11}, "density_g_per_cm3": 5.288, "youngs_modulus_gpa": 109.255, "mean_coordination": 4.372, "mean_bond_length_angstrom": 1.901, "formation_energy_ev_per_atom": -1.906, "static_dielectric_constant": 12.063, "refractive_index": 1.916, "bulk_modulus_gpa": 96.898, "shear_modulus_gpa": 41.634, "electronic_dielectric_constant": 3.549, "hse06_gap_between_levels_at_gamma_ev": 3.31, "failures": [], "structure_from_the_learned_potential": {"cubic_cell_side_angstrom": 10.726, "positions_angstrom": {"Ga": [[2.538, 9.621, 5.639], [7.179, 5.913, 6.264], [5.873, 8.294, 0.778], [0.405, 8.537, 3.162], [1.018, 2.76, 8.691], [2.467, 7.695, 0.559], [8.679, 2.006, 9.763], [10.336, 6.752, 5.933], [8.641, 9.756, 1.319], [8.499, 9.614, 6.523], [4.786, 4.735, 7.381], [0.925, 8.336, 8.542], [9.209, 4.774, 8.324], [2.473, 6.66, 6.348], [6.422, 5.815, 2.823], [4.476, 7.665, 8.34], [10.254, 1.797, 1.506], [4.321, 2.872, 9.873], [9.107, 3.263, 4.034], [6.102, 0.855, 0.794], [3.768, 10.256, 9.787], [6.342, 5.589, 10.017], [0.425, 5.451, 3.101], [0.384, 0.606, 7.101], [6.405, 10.538, 8.538], [3.411, 4.801, 3.828], [3.631, 9.369, 2.933], [1.182, 3.65, 5.625], [5.659, 0.135, 5.245], [7.954, 1.923, 6.863], [3.587, 1.565, 7.367], [6.265, 3.392, 4.492]], "O": [[5.352, 7.169, 10.04], [7.182, 0.901, 9.886], [2.626, 3.275, 4.546], [10.724, 6.932, 4.071], [0.179, 4.471, 8.956], [6.703, 5.194, 1.034], [6.511, 7.624, 2.398], [7.902, 2.483, 5.15], [8.974, 5.526, 6.619], [0.334, 2.612, 6.832], [2.363, 10.725, 0.07], [4.503, 1.229, 8.976], [3.804, 0.416, 5.922], [3.522, 8.286, 6.535], [5.162, 4.517, 3.369], [8.832, 2.742, 0.699], [5.191, 10.023, 0.351], [7.317, 0.211, 2.003], [1.103, 5.39, 6.217], [6.731, 6.698, 4.661], [2.524, 3.445, 9.82], [10.156, 5.291, 1.562], [7.752, 8.622, 0.219], [5.352, 4.258, 9.172], [4.879, 9.332, 4.328], [1.955, 1.165, 8.127], [4.861, 9.498, 8.473], [10.446, 1.692, 9.456], [7.389, 10.049, 4.981], [2.635, 8.366, 9.465], [4.758, 2.153, 0.804], [3.901, 8.125, 1.599], [0.13, 9.938, 8.421], [7.731, 4.326, 3.36], [7.62, 9.19, 8.074], [0.98, 7.772, 6.785], [3.289, 0.413, 2.819], [10.317, 7.349, 9.339], [1.201, 2.505, 1.445], [2.169, 5.257, 2.578], [8.989, 8.054, 5.765], [9.626, 1.704, 3.234], [5.481, 1.743, 4.278], [5.756, 6.568, 7.307], [8.02, 5.853, 9.272], [10.655, 4.108, 4.263], [1.034, 10.582, 5.604], [9.34, 9.177, 2.997], [1.886, 6.018, 0.025], [10.046, 0.085, 0.829], [3.378, 6.046, 7.944], [3.582, 3.365, 7.131], [3.666, 6.124, 5.048], [0.837, 8.095, 1.409], [8.284, 3.089, 8.272], [9.214, 0.564, 6.801], [6.204, 4.283, 6.169], [2.112, 8.817, 3.923], [6.404, 0.867, 6.975]], "Zn": [[10.642, 6.632, 0.314], [0.604, 0.032, 10.09], [4.983, 7.577, 5.175], [3.489, 1.63, 4.227], [8.293, 0.457, 3.718], [1.977, 5.29, 8.983], [8.424, 4.475, 1.349], [8.436, 7.883, 9.274], [1.727, 4.246, 0.881], [2.798, 1.407, 1.301], [7.808, 8.254, 3.973]]}}, "structure_relaxed_by_dft": {"cubic_cell_side_angstrom": 10.694, "positions_angstrom": {"Ga": [[2.5, 9.58, 5.629], [7.185, 5.897, 6.251], [5.845, 8.274, 0.769], [0.4, 8.534, 3.158], [1.037, 2.735, 8.684], [2.446, 7.686, 0.552], [8.655, 1.996, 9.744], [10.31, 6.724, 5.915], [8.6, 9.723, 1.33], [8.469, 9.587, 6.529], [4.765, 4.721, 7.326], [0.916, 8.315, 8.496], [9.201, 4.76, 8.298], [2.479, 6.647, 6.323], [6.417, 5.804, 2.814], [4.468, 7.65, 8.298], [10.244, 1.784, 1.507], [4.324, 2.873, 9.856], [9.104, 3.252, 4.027], [6.082, 0.868, 0.828], [3.73, 10.226, 9.754], [6.322, 5.581, 9.97], [0.425, 5.449, 3.081], [0.363, 0.613, 7.078], [6.35, 10.54, 8.53], [3.411, 4.779, 3.801], [3.634, 9.325, 2.921], [1.2, 3.641, 5.625], [5.639, 0.131, 5.221], [7.896, 1.942, 6.85], [3.586, 1.551, 7.34], [6.259, 3.376, 4.457]], "O": [[5.325, 7.155, 9.996], [7.154, 0.906, 9.881], [2.61, 3.255, 4.503], [10.677, 6.925, 4.057], [0.19, 4.447, 8.949], [6.678, 5.183, 1.02], [6.503, 7.616, 2.387], [7.885, 2.455, 5.118], [8.973, 5.458, 6.571], [0.344, 2.599, 6.83], [2.336, 10.677, 0.095], [4.501, 1.23, 8.958], [3.779, 0.397, 5.894], [3.534, 8.266, 6.508], [5.154, 4.49, 3.334], [8.797, 2.717, 0.724], [5.173, 10.007, 0.346], [7.293, 0.212, 2.037], [1.104, 5.379, 6.237], [6.728, 6.657, 4.636], [2.525, 3.432, 9.793], [10.121, 5.276, 1.545], [7.729, 8.587, 0.215], [5.339, 4.247, 9.122], [4.9, 9.291, 4.296], [1.961, 1.116, 8.111], [4.824, 9.482, 8.434], [10.427, 1.682, 9.457], [7.371, 10.012, 4.989], [2.614, 8.354, 9.421], [4.736, 2.171, 0.833], [3.901, 8.078, 1.586], [0.077, 9.901, 8.383], [7.724, 4.322, 3.352], [7.562, 9.183, 8.069], [0.995, 7.792, 6.721], [3.274, 0.399, 2.804], [10.278, 7.301, 9.265], [1.213, 2.52, 1.456], [2.177, 5.277, 2.553], [8.93, 7.996, 5.805], [9.649, 1.687, 3.249], [5.461, 1.729, 4.244], [5.747, 6.56, 7.265], [7.991, 5.848, 9.209], [10.642, 4.118, 4.266], [0.998, 10.554, 5.566], [9.301, 9.174, 3.025], [1.875, 6.011, 0.008], [10.019, 0.067, 0.841], [3.373, 6.03, 7.919], [3.533, 3.356, 7.088], [3.688, 6.073, 5.053], [0.814, 8.086, 1.397], [8.252, 3.092, 8.264], [9.165, 0.584, 6.798], [6.2, 4.253, 6.15], [2.116, 8.766, 3.919], [6.342, 0.894, 6.954]], "Zn": [[10.592, 6.612, 0.289], [0.585, 10.691, 10.063], [4.993, 7.55, 5.167], [3.472, 1.613, 4.213], [8.311, 0.445, 3.741], [1.97, 5.275, 8.941], [8.393, 4.454, 1.342], [8.4, 7.868, 9.226], [1.733, 4.251, 0.87], [2.791, 1.414, 1.298], [7.764, 8.234, 3.966]]}}, "run_times": ["melt and quench on the learned potential PET-MAD-S 1.6 (with VASP's single points, to correct its pressure), 6 runs (100 to 102 atoms): 2,151 to 4,289 s each on 16 vCPUs (AMD EPYC, Intel Xeon).", "r²SCAN+rVV10 relaxation in VASP, 6 runs (100 to 102 atoms): 548 to 3,195 s each on 16 vCPUs (AMD EPYC, Intel Xeon).", "r²SCAN response to a field in VASP, 4 runs (100 to 102 atoms): 1,800 to 3,352 s each on 16 vCPUs (AMD EPYC, Intel Xeon).", "r²SCAN+rVV10 force constants in VASP, 4 runs (100 to 102 atoms): 1,301 to 2,912 s each on 16 vCPUs (AMD EPYC).", "r²SCAN+rVV10 elastic constants in VASP, 6 runs (100 to 102 atoms): 1,934 to 4,534 s each on 16 vCPUs (AMD EPYC).", "HSE06 levels in VASP, 4 runs (100 to 102 atoms): 362 to 382 s each on 16 vCPUs (AMD EPYC, Intel Xeon).", "r²SCAN optical spectrum in VASP, 4 runs (100 to 102 atoms): 2,249 to 2,847 s each on 16 vCPUs (AMD EPYC, Intel Xeon)."]}